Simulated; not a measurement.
{"formula": "Cs2CaBr4", "space_group": "I4/mmm", "property": "band gap", "method": {"name": "HSE06, without phonons or spin–orbit coupling, but for the values that name the coupling", "program": "dft"}, "notes": ["Coordinates of k are in the reciprocal axes of the conventional cell."], "structure": {"cell": {"a": 5.612, "c": 17.906}, "sites": [["Cs", "4e", 0, 0, 0.3584], ["Ca", "2a", 0, 0, 0], ["Br", "4c", 0, 0.5, 0], ["Br", "4e", 0, 0, 0.1605]], "relaxed_in": "r²SCAN+rVV10", "starting_structure": "a calculated one from the Materials Project"}, "values": {"band_gap_eV": 5.61, "gap_type": "indirect", "valence_top_at": "zone-boundary point k = (0.5, 0.5, 0)", "conduction_bottom_at": "Γ", "least_direct_gap_eV": 5.73, "least_direct_gap_at": "Γ", "band_gap_with_spin_orbit_eV": 5.54}, "ground_state": {"method": "r²SCAN+rVV10", "program": "dft", "energy_above_hull_meV_per_atom": 8, "band_gap_eV": 4.99, "magnetic_order": "none"}, "notes_on_the_results": {"notes": ["The gap with spin–orbit coupling is HSE06's, less the 0.07 eV that the coupling takes from the gap in r²SCAN on this structure."], "on_the_method": {"known_error": "In our tests on ten ionic halides to which it gave 4 to 6 eV, HSE06 was 1.1 to 2.6 eV narrower than the measured band gap."}}, "run_times": {"this_property": ["HSE06 single point with band energies (7 atoms, 32 k-points, bands at 3 k-points): 6 s on 16 vCPUs (AMD EPYC).", "r²SCAN single point, 2 runs (7 atoms): 5 s (32 k-points) and 8 s (147 k-points) on 4 vCPUs (Intel Xeon).", "r²SCAN single point with band energies, 2 runs (7 atoms, 32 k-points): 8 s (bands at 14 k-points) and 13 s (bands at 50 k-points) on 4 vCPUs (Intel Xeon).", "r²SCAN+SOC single point with band energies (7 atoms, 32 k-points, with a search for the band edges over many further k-points): 13 s on 16 vCPUs (Intel Xeon).", "Together these used 7.3 vCPU-minutes.", "Of these, the runs added for a study of the band edges with spin–orbit coupling (methods run: r²SCAN, r²SCAN+SOC) used 5.7 vCPU-minutes.", "A calculation may also rest on runs that weren't added for it."]}}